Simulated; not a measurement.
{"formula": "V3Fe2Ru2", "space_group": "R-3m", "property": "magnetic ground state among collinear orders", "method": {"name": "r²SCAN", "program": "dft", "known_error": "On metals of V to Ni other than oxides and halides in our tests, it told rightly whether a magnet has a net moment or is an antiferromagnet in 82 of 96, made strong magnets' net moments 14% too large on average, and gave moments to 13 of 22 that have no magnetic order. Its competing phases and elements may have used any of our builds. Put on one zero, their energies agreed within 0.13 meV per atom in nine of ten, but about one magnetic run in fifty ended in another state."}, "notes": ["The moments are spins alone, and a site's is that within a sphere whose radius is about 0.4 of its atom's shortest bond.", "A label such as V1 counts that element's sites, in the structure's order.", "The polarisation is averaged over about 0.1 eV.", "Moments that are too large can reverse the polarisation's sign, as they do in iron.", "r²SCAN puts the magnetic metals Cr, Fe and Co too low in energy beside many of their compounds, so one that has been made can seem unstable, most of all where that element is among its competing phases.", "In our tests r²SCAN made most magnetic metals' net moments too large, a few by over half. A weak moment can be several times too large, and even a large one may not be real."], "caution": "Some of these results are doubtful; see the notes after them.", "structure": {"cell": {"a": 4.161, "c": 18.137}, "sites": [["V", "3a", 0, 0, 0], ["V", "6c", 0, 0, 0.4306], ["Fe", "6c", 0, 0, 0.1421], ["Ru", "6c", 0, 0, 0.2867]], "relaxed_in": "r²SCAN", "starting_structure": "a calculated one from the Alexandria database"}, "values": {"magnetic_order": "ferrimagnetic", "kind_of_order_is_decided_in_this_method": true, "net_moment_μB_per_formula_unit": 2.96, "magnetisation_T": 0.38, "site_moments_μB": {"V1": -0.76, "V2": -0.8, "Fe": 2.67, "Ru": 0.32}, "spin_polarisation_at_fermi_level_percent": 2, "list_of_orders": [{"order": "parallel spins on Fe with V1 and V2 opposed", "energy_meV_per_magnetic_atom": 0}, {"order": "spins opposed in none of the Fe–Fe pairs at 2.56 Å and half at 5.15 Å", "energy_meV_per_magnetic_atom": 7.7}, {"order": "spins opposed in none of the Fe–Fe pairs at 2.56 Å and all at 5.15 Å", "energy_meV_per_magnetic_atom": 22}, {"order": "spins opposed in 1/3 of the Fe–Fe pairs at 2.56 Å and none at 5.15 Å", "energy_meV_per_magnetic_atom": 52}, {"order": "spins opposed in all of the Fe–Fe pairs at 2.56 Å and none at 5.15 Å", "energy_meV_per_magnetic_atom": 109}]}, "ground_state": {"method": "r²SCAN", "program": "dft", "energy_above_hull_meV_per_atom": 87}, "notes_on_the_results": {"notes": ["By their coarse meshes of k-points, the list's energies can be several meV off.", "Spins are parallel out to 2.52 Å, and opposed in all of the Fe–V2 pairs at 2.54 Å and in none of the Fe–Fe pairs at 2.56 Å.", "This is the lowest state found from 11 collinear starts. The list's distances and energies, per V or Fe atom, are from rougher runs with fewer k-points, on the structure relaxed from parallel spins. With the two compared states relaxed and with the full k-points, the best other state of short period whose large spins aren't parallel (spins opposed in none of the pairs at 2.56 Å and all at 5.15 Å) lies 17.3 meV per V or Fe atom higher. An order that turns over less often, as with two layers up and two down, or unevenly, as with one spin in four, lies closer to parallel spins, at +7.0 meV per V or Fe atom with the full k-points, but isn't counted as the best other state. The list leaves out further states, from +54 up."]}}